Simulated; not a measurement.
{"formula": "GeTe", "space_group": "Pnma", "property": "effective masses", "method": {"name": "r²SCAN+rVV10 without spin–orbit coupling or phonons, as the bare bands' conductivity masses, averaged over each edge's carriers at 300 K", "program": "The DFT code and BoltzTraP2 26.3.1"}, "notes": ["A carrier's mass is the harmonic mean over directions.", "The distance to the next band is the least at one k-point, among the states within 0.1 eV of the edge.", "Spin–orbit coupling on its heavy atoms can change the masses markedly.", "Coordinates of k are in the reciprocal axes of the conventional cell.", "The remaining notes are on the crystal's structure and ground state.", "A crystal with this formula and space group has been made, but this one began from another, predicted structure, and needn't have the same arrangement of atoms."], "caution": "Some of these results are doubtful; see the notes after them.", "values": {"electron_mass_mₑ": 0.15, "electron_masses_by_direction_mₑ": {"along a": 0.1, "along c": 0.18, "along b": 0.2}, "electron_density_of_states_mass_mₑ": 0.62, "effective_density_of_conduction_states_at_300_K_per_cm3": 1.2e+19, "conduction_bottom_at": "near k = (0, 0.06, 0.46)", "distance_to_the_next_conduction_band_eV": 0.0, "hole_mass_mₑ": 0.069, "hole_masses_by_direction_mₑ": {"along b": 0.036, "along c": 0.11, "along a": 0.16}, "hole_density_of_states_mass_mₑ": 0.18, "effective_density_of_valence_states_at_300_K_per_cm3": 2e+18, "valence_top_at": "near k = (0, 0, 0.47)", "distance_to_the_next_valence_band_eV": 0.0}, "measured": ["Measured on GeTe (R3m): hole mass 0.3 m_e (2e+20 carriers per cm³, density-of-states)."], "structure": {"cell": {"a": 11.984, "b": 4.183, "c": 4.262}, "sites": [["Ge", "4c", 0.1356, 0.25, 0.2059], ["Te", "4c", 0.3737, 0.25, 0.2537]], "relaxed_in": "r²SCAN+rVV10", "starting_structure": "a calculated one from the Alexandria database"}, "ground_state": {"method": "r²SCAN+rVV10", "program": "dft", "energy_above_hull_meV_per_atom": 42, "magnetic_order": "none"}, "notes_on_the_results": {"notes": ["The gap of these bands, 0.29 eV, is well under HSE06's with spin–orbit coupling, 0.51, so a light band's mass is probably too light.", "The interpolation failed our checks on a uniform k-mesh of 240 points, so these masses are from one of 704, with any finer points near the band edges.", "The remaining notes are on the crystal's structure and ground state.", "The crystal lies 42 meV per atom above another structure of this formula, one from Alexandria in space group R-3m, whose strongest bonds, judged by their lengths, form layers.", "In r²SCAN+rVV10, a gap as narrow as this crystal's is often half the real one, or less."], "on_the_method": {"known_error": "These bands' gap is far from HSE06's, which our tests don't cover, and a light band's mass can then be off by a factor of two or more."}}, "run_times": {"this_property": ["r²SCAN+rVV10 single point with band energies, 3 runs (8 atoms, 120 k-points): from 9 s (bands at 1 k-point) to 14 s (bands at 54 k-points) on 4 vCPUs (AMD EPYC), summing to 34 s.", "r²SCAN+rVV10 single point with band energies, 11 runs (8 atoms, 120 k-points): from 8 s (bands at 138 k-points) to 24 s (bands at 740 k-points) on 16 vCPUs (AMD EPYC), summing to 2.5 min.", "BoltzTraP2, band interpolation and Boltzmann transport (8 atoms, 8 bands, 781 irreducible k-points): 24 s on 4 vCPUs (Intel Xeon).", "BoltzTraP2, band interpolation and Boltzmann transport (8 atoms, 8 bands, 2,257 irreducible k-points): 2.2 min on 32 vCPUs (Intel Xeon).", "Together these used 1.9 vCPU-hours."]}}